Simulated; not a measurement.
{"formula": "CoZn3", "space_group": "I4/mmm", "property": "magnetocrystalline anisotropy and orbital moments", "method": {"name": "r²SCAN with spin–orbit coupling, in the projected form, by second variation, summed by tetrahedra", "program": "dft", "known_error": "On 20 ferromagnetic metals in our tests, given their measured structures and orders, it had the measured easy direction for 16 and the anisotropy constant within a factor of two for 10, but another order can reverse its sign. r²SCAN has no unique form for spins that can tilt. On 60 random magnets with small cells, in the DFT code but with smearing, older PAW data and coarser k-meshes, the spin–orbit part in its multicollinear form, which we trust less, differed from the projected form's by a median of 21%, and had the other sign for 6. In the projected form, second variation came within 10% of self-consistent runs for 56 of the 58 of those that had both."}, "notes": ["The anisotropy is for 0 K, and includes the dipolar energy. We haven't tested the orbital moments against measurements.", "The remaining notes are on the crystal's structure and ground state.", "r²SCAN puts the magnetic metals Cr, Fe and Co too low in energy beside many of their compounds, so one that has been made can seem unstable, most of all where that element is among its competing phases.", "r²SCAN can give a metal moments that are too large, or that the real one lacks, and can choose the wrong order."], "caution": "The crystal's structure or ground state is in some doubt; see the notes after the results.", "values": {"anisotropy_constant_MJ_per_m3": 0.11, "anisotropy_energy_meV_per_magnetic_atom": 0.035, "easy_axis": "[110]", "hard_axis": "[1 −1 0]", "direction_is_clear_of_the_k_point_error": true, "orbital_moments_μB": {"spins along [110]": {"Co": 0.076}, "spins along c": {"Co": 0.081}}}, "structure": {"cell": {"a": 3.742, "c": 14.452}, "sites": [["Co", "4e", 0, 0, 0.1188], ["Zn", "4c", 0, 0.5, 0], ["Zn", "4d", 0, 0.5, 0.25], ["Zn", "4e", 0, 0, 0.3721]], "relaxed_in": "r²SCAN", "starting_structure": "a calculated one from the Alexandria database"}, "ground_state": {"method": "r²SCAN", "program": "dft", "energy_above_hull_meV_per_atom": 39, "magnetic_order": "antiferromagnetic", "kind_of_order_is_decided_in_this_method": false}, "notes_on_the_results": {"notes": ["In the calculated order, spins are opposed in all of the Co–Co pairs at 3.43 Å and in all at 3.74 Å. The real crystal's pattern can be another.", "Spin–orbit coupling is added to the collinear state by second variation. In r²SCAN the spin moments within atomic spheres are Co ±1.37 μB.", "The easiest direction is [110]. Spins along c cost 0.0353 meV per magnetic atom more, and along [1 −1 0], the hardest, 0.2090. The barrier between the first two is K = 0.112 MJ/m³, to within about 0.005 from the k-points and how they are summed. The order has less symmetry than the crystal, and this is for the domain whose spins are reversed by the shortest step along [1 −1 1] and kept by that along [111].", "In meV per magnetic atom, the energy along c less that along [110] is made of +0.0337 from spin–orbit coupling in second variation with smearing, +0.0031 from removing the smearing and −0.0015 from the dipolar fields between the atoms (without a sample's shape). Half the change in each element's spin–orbit energy is Co +0.0181, Zn +0.0143. That splits what two elements cause together equally between them, and would add up to the first part if second order were exact.", "Orbital moments are means over a site's atoms, projected on orthogonalised (Löwdin) atomic orbitals, in second variation, and positive where parallel to the atom's spin.", "The dipolar part is summed over the spin density of the run without spin–orbit coupling. It leaves out each atom's field on itself, taking an atom to be all the points that lie nearest to it. With touching spheres as the atoms, it would be −0.0020 meV per magnetic atom, in place of −0.0015.", "In its projected form, r²SCAN sees the spin density only along the direction that is being tested, so a tilt of the spins away from that direction has no exchange field.", "The finest k-mesh has 2,048 points. The directions' energies are summed on it by tetrahedra, which have no smearing but converge more slowly with the k-mesh. The density, the spin and orbital moments and the elements' shares have a Gaussian smearing of 0.1 eV. The PAW data and the cutoff, of 561 eV, are the defaults of the DFT code.", "The remaining notes are on the crystal's structure and ground state.", "Another structure of this formula, one from the Materials Project in space group I4/mmm too but with its atoms arranged differently, lies 5 meV per atom below the crystal.", "The magnetic order is undecided, since the lowest states are too close to rank with confidence."]}, "run_times": {"this_property": ["r²SCAN single point (16 atoms, 256 k-points, spin-polarised): 48 s on 8 vCPUs (Intel Xeon).", "NumPy and SciPy, dipolar sum over the spin density: 8 s on 8 vCPUs (Intel Xeon).", "r²SCAN single point with force-theorem magnetic anisotropy, continued from the converged state, 2 runs (16 atoms, 256 k-points, spin-polarised): 2.8 min and 9.5 min (2,048-point k-mesh for the non-self-consistent bands) on 8 vCPUs (Intel Xeon).", "Together these used 1.8 vCPU-hours."]}}